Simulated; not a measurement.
{"formula": "C6H20N2S6", "space_group": "P2/c", "property": "electric field gradients and quadrupole couplings", "method": {"name": "r²SCAN+rVV10", "program": "dft", "known_error": "In our tests on 74 crystals, 83 quadrupole couplings of various elements lay typically 10% from the measured ones, and within 25% four times in five, though small ones can be far off."}, "notes": ["The gradients are for atoms at rest. Vzz is the tensor's principal value of largest size. A coupling is the size of eQVzz/h, for the isotope's tabulated quadrupole moment Q (Stone, IAEA, INDC(NDS)-0833, 2021). A site's number counts its element's sites in the structure's order.", "Our tests had no ²H, and no ¹⁴N in a molecule. Where water or a CH₃, NH₃ or NH₄ group turns, a measured coupling is an average, and can be far smaller.", "The remaining notes are on the crystal's structure and ground state.", "In a crystal of molecules, the gap in r²SCAN+rVV10 was typically 35 to 45% narrower than by G₀W₀ in our tests."], "structure": {"cell": {"a": 10.18, "b": 5.584, "c": 13.137, "beta": 97.96}, "sites": [["C", "4g", 0.0907, 0.1178, 0.389], ["C", "4g", 0.1961, 0.2477, 0.9662], ["C", "4g", 0.3239, 0.0359, 0.3759], ["H", "4g", -0.0064, 0.0329, 0.3817], ["H", "4g", 0.0977, 0.3251, 0.9646], ["H", "4g", 0.095, 0.2463, 0.3271], ["H", "4g", 0.1135, 0.207, 0.4633], ["H", "4g", 0.1643, 0.1693, 0.8122], ["H", "4g", 0.2269, 0.1581, 0.0393], ["H", "4g", 0.2674, 0.3867, 0.9541], ["H", "4g", 0.3158, 0.1515, 0.3086], ["H", "4g", 0.3532, 0.1393, 0.4457], ["H", "4g", 0.3945, 0.1073, 0.8685], ["N", "4g", 0.1917, 0.0712, 0.8815], ["S", "4g", 0.1412, 0.3892, 0.6829], ["S", "4g", 0.3202, 0.2832, 0.6441], ["S", "4g", 0.4586, 0.4515, 0.1713]], "relaxed_in": "r²SCAN+rVV10", "starting_structure": "a calculated one from the Materials Project"}, "values": {"sites": {"C1": {"Vzz_1e21_V_per_m2": 3.91, "asymmetry": 0.08}, "C2": {"Vzz_1e21_V_per_m2": 3.78, "asymmetry": 0.08}, "C3": {"Vzz_1e21_V_per_m2": 3.83, "asymmetry": 0.01}, "H1": {"Vzz_1e21_V_per_m2": 2.68, "asymmetry": 0.07, "isotope": "2H", "quadrupole_coupling_size_MHz": 0.185, "highest_NQR_line_MHz": 0.142}, "H2": {"Vzz_1e21_V_per_m2": 2.7, "asymmetry": 0.06, "isotope": "2H", "quadrupole_coupling_size_MHz": 0.187, "highest_NQR_line_MHz": 0.143}, "H3": {"Vzz_1e21_V_per_m2": 2.66, "asymmetry": 0.08, "isotope": "2H", "quadrupole_coupling_size_MHz": 0.184, "highest_NQR_line_MHz": 0.142}, "H4": {"Vzz_1e21_V_per_m2": 2.66, "asymmetry": 0.08, "isotope": "2H", "quadrupole_coupling_size_MHz": 0.184, "highest_NQR_line_MHz": 0.142}, "H5": {"Vzz_1e21_V_per_m2": 1.87, "asymmetry": 0.01, "isotope": "2H", "quadrupole_coupling_size_MHz": 0.129, "highest_NQR_line_MHz": 0.097}, "H6": {"Vzz_1e21_V_per_m2": 2.73, "asymmetry": 0.07, "isotope": "2H", "quadrupole_coupling_size_MHz": 0.189, "highest_NQR_line_MHz": 0.145}, "H7": {"Vzz_1e21_V_per_m2": 2.75, "asymmetry": 0.07, "isotope": "2H", "quadrupole_coupling_size_MHz": 0.19, "highest_NQR_line_MHz": 0.146}, "H8": {"Vzz_1e21_V_per_m2": 2.7, "asymmetry": 0.09, "isotope": "2H", "quadrupole_coupling_size_MHz": 0.186, "highest_NQR_line_MHz": 0.144}, "H9": {"Vzz_1e21_V_per_m2": 2.68, "asymmetry": 0.08, "isotope": "2H", "quadrupole_coupling_size_MHz": 0.186, "highest_NQR_line_MHz": 0.143}, "H10": {"Vzz_1e21_V_per_m2": 2.73, "asymmetry": 0.08, "isotope": "2H", "quadrupole_coupling_size_MHz": 0.188, "highest_NQR_line_MHz": 0.145}, "N": {"Vzz_1e21_V_per_m2": -3.1, "asymmetry": 0.02, "Vzz_axis": "towards a neighbouring H", "isotope": "14N", "quadrupole_coupling_size_MHz": 1.53, "highest_NQR_line_MHz": 1.16}, "S1": {"Vzz_1e21_V_per_m2": 27.1, "asymmetry": 0.09, "isotope": "33S", "quadrupole_coupling_size_MHz": 45.4, "highest_NQR_line_MHz": 22.7}, "S2": {"Vzz_1e21_V_per_m2": -25.5, "asymmetry": 0.64, "isotope": "33S", "quadrupole_coupling_size_MHz": 42.8, "highest_NQR_line_MHz": 22.8}, "S3": {"Vzz_1e21_V_per_m2": -24.6, "asymmetry": 0.63, "isotope": "33S", "quadrupole_coupling_size_MHz": 41.3, "highest_NQR_line_MHz": 22.0}}}, "ground_state": {"method": "r²SCAN+rVV10", "program": "dft", "energy_above_hull_meV_per_atom": 81, "magnetic_order": "none"}, "notes_on_the_results": {"notes": ["Among the atoms of N, Vzz lies along 2 different directions.", "By Löwdin's projections, N's p orbital along the axis of Vzz holds 1.37 electrons, and the two across it 1.21 each on average. These counts move charge from anions to cations, so they compare only between sites with like neighbours, and to about 0.03 electron. In our tests an imbalance of under 0.2 electron followed the gradient poorly."]}, "run_times": {"this_property": ["r²SCAN+rVV10 single point with electric field gradients (68 atoms, 60 k-points): 15 s on 16 vCPUs (AMD EPYC).", "r²SCAN+rVV10 single point (68 atoms, 60 k-points): 40 s on 16 vCPUs (Intel Xeon).", "Together these used 15 vCPU-minutes."]}}